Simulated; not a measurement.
{"formula": "Ag3Sn", "space_group": "Imm2", "property": "optical response and colour of a metal", "method": {"name": "r²SCAN", "program": "dft", "known_error": "In our tests on 21 metals, its reflectance near 633 nm missed the measured one by 4 percentage points in the median, but by 19 to 28 in copper, TiN and AuAl₂, and in an earlier test by 38 in VN."}, "notes": ["The spectrum is that of independent particles, without local fields or spin–orbit coupling. The free electrons' damping isn't calculated, but taken as 0.1 eV. The transitions between bands are smeared by 0.1 eV, and their lifetimes, which would smooth peaks and dips, are left out.", "A reflectance is a flat surface's at normal incidence, and the colour is that of its mirror reflection in daylight. They and ε are means over polarisations. The film is free-standing and has that mean ε, and the sunlight is AM1.5G. The sphere is far smaller than the wavelength, and a value for a range is a mean over photon energy.", "r²SCAN puts the filled d bands of Ag too high, so any transitions from them begin too low, in a true metal by some tenths of an eV.", "The lowest plasmon is taken as the first energy at which ε₁ rises through zero with an ε₂ under 2, or under 5 if that zero is sharp. The strongest peak of energy loss can lie far higher. Over 8 eV ε₁ often grazes zero, so the plasmon can be many eV wide, and another zero could have counted. Its energy hasn't been tested against measurement.", "The remaining notes are on the crystal's structure and ground state.", "r²SCAN puts grey tin, the reference for Sn, about 0.1 eV per atom too far below white tin, the metal (against the real difference in Mehl et al., arXiv:2010.07168). So a metal's formation energy can be about 0.1 eV too high for each Sn atom, as our fit to measured intermetallics also finds, with a wide scatter. That changes its energy above the hull only where elemental Sn is a competing phase."], "caution": "The crystal's structure or ground state is in some doubt; see the notes after the results.", "structure": {"cell": {"a": 3.149, "b": 9.442, "c": 5.113}, "sites": [["Ag", "2a", 0, 0, 0], ["Ag", "4d", 0, 0.2545, 0.3347], ["Sn", "2b", 0, 0.5, 0.9918]], "relaxed_in": "r²SCAN", "starting_structure": "a calculated one from the Alexandria database"}, "values": {"unscreened_plasma_energy_of_free_electrons_eV": 7.22, "least_unscreened_plasma_energy_over_polarisations_eV": 6.96, "polarisation_of_plasmon_and_onset": "none, as they are those of the mean ε", "lowest_plasmon_eV": 9.83, "interband_onset_eV": null, "reflectance_percent": {"450 nm": 71, "550 nm": 77, "633 nm": 77, "650 nm": 76}, "permittivity_at_633_nm": {"ε1": -21, "ε2": 20}, "interband_ε2": {"0.5 eV": 48, "0.75 eV": 55, "1 eV": 33, "1.25 eV": 29, "1.5 eV": 29, "2 eV": 18, "3 eV": 6.9, "5 eV": 4.4}, "plasmonic_quality_−ε1/ε2_at_633_nm": 1.0, "colour_CIELAB": {"L*": 90, "a*": -1, "b*": 5, "C*": 5}, "sunlight_absorbed_by_an_opaque_piece_percent": 23, "daylight_through_a_10_nm_film_percent": 24, "width_of_hyperbolic_range_eV": 0.0, "absorption_of_a_small_sphere_in_water_um2_per_um3": {"400 to 700 nm": 16, "700 to 1350 nm": 3.1}, "mean_interband_ε2_from_800_to_2500_nm": 38}, "ground_state": {"method": "r²SCAN", "program": "dft", "energy_above_hull_meV_per_atom": 61, "magnetic_order": "none"}, "notes_on_the_results": {"notes": ["The DFT code found the electrons' ground state again for the spectrum, with its own PAW datasets, at the structure that an earlier build had relaxed. The spectrum's ε₁ includes, at each photon energy, the part from the empty bands above those that are summed, and from the atoms' cores where their datasets allow that.", "The free electrons' plasma energy is 7.22 eV (7.2 along a, 7.0 along b and 7.4 along c). With the transitions between bands, the lowest plasmon lies at 9.83 eV, where the mean ε₁ rises through zero and ε₂, with the free electrons' part, is 1.9.", "Up to 8 eV, the mean ε₂ of the transitions between bands has a local peak of 56 at 0.7 eV. It is already over 1 at 0.3 eV, the lowest energy that is looked at, so no onset is given. A clear window, in which it stays under 1 just above the plasmon, is looked for only where the plasmon lies under 5 eV.", "At 633 nm, depending on the polarisation, it reflects 75% along a, 77% along b and 78% along c, a contrast of 2 points by the unrounded values.", "The absorption of a small sphere of it in water has no strong, clear peak between 0.5 and 5 eV, but rises to 113 μm² per μm³ by 5 eV. The sphere's plasmon needs ε₁ near −3.5 and a small ε₂.", "ε₁ only grazes zero at the plasmon of 9.83 eV, so a small change in ε₁ would remove that crossing. At energies just above the plasmon it stays under 0.01, and it turns negative again at 9.99 eV. Its widest positive stretch after that is from 10.51 eV to the spectrum's end, at 20.01 eV.", "The remaining notes are on the crystal's structure and ground state.", "Another structure of this formula, one built by analogy in space group Cmcm, lies 43 meV per atom below the crystal.", "Another structure of this formula, a measured one (COD 9011118) in space group Pmmn, lies 41 meV per atom below the crystal."]}, "run_times": {"this_property": ["r²SCAN single point with independent-particle optics (4 atoms, 784 k-points, 23 empty bands, k·p interpolation between 392 of the k-points): 44 s on 16 vCPUs (Intel Xeon)."]}}